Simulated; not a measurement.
{"formula": "Cd2Ge2As3P", "space_group": "C2", "property": "point defect", "of": {"defect": "C on As's site", "site": ["As", "4c", 0.2505, 0.2608, 0.7244]}, "method": {"name": "DD-RSH-CAM supercell at one k-point, with the atoms held where r²SCAN+rVV10 left them after a search in PBEsol, and corrected for its size", "program": "VASP 6.6.1, with our DFT code for the band gap and the permittivities, and pydefect 0.10.1 for the correction", "known_error": "Four deep acceptors' levels were 0.4 to 1.2 eV deeper than measured."}, "notes": ["Those differ slightly, which adds to the error of any difference between the runs, and can by itself fail a check.", "Only the nearest neighbours are listed, so longer bonds may be left out.", "A shallow level's depth isn't the hybrid's own, since the model takes its mass and permittivity from the study in r²SCAN."], "caution": "Some of these results are doubtful; see the notes after them.", "structure": {"cell": {"a": 12.538, "b": 5.921, "c": 5.879, "beta": 117.47}, "sites": [["Cd", "4c", 0.1205, 0, 0.8608], ["Ge", "4c", 0.1236, 0.5125, 0.3781], ["As", "2a", 0, 0.2878, 0], ["As", "4c", 0.2505, 0.2608, 0.7244], ["P", "2b", 0, 0.7225, 0.5]], "relaxed_in": "r²SCAN+rVV10", "starting_structure": "a calculated one from the Open Quantum Materials Database"}, "values": {"host_band_gap_eV": 0.88, "stable_charges": [0, -1], "transition_levels": [{"charges": "0/-1", "above_valence_band_eV": 0.02, "below_conduction_band_eV": 0.87, "kind": "shallow acceptor"}]}, "ground_state": {"method": "r²SCAN+rVV10", "program": "our DFT code", "energy_above_hull_meV_per_atom": 2, "magnetic_order": "none"}, "notes_on_the_results": {"notes": ["Charges from +1 to −1 were calculated, in a supercell of 48 atoms whose images lie 10.9 Å apart. There, at one mean-value k-point, away from Γ, VASP relaxed nine defect structures with PBEsol, and then, with r²SCAN+rVV10, the best at each charge that the defect held. A relaxation stops, often at its first step in the second functional, once it is predicted to gain under 4 meV more in the first or 8 meV in the second, and that gain is counted. One that runs out of steps may have up to 50 meV left. The size correction (after Kumagai and Oba) uses a static permittivity of 13.7 to 14.2 by axis, from our DFT code's perturbation theory with r²SCAN. That functional gives this crystal a direct gap of only 0.45 eV, so the permittivity is a rough one, from a coarse k-mesh that avoids the points of high symmetry. Of two sites it is on the one that is lowest at a charge of −1, by 0.14 eV in PBEsol. Its other charges were started only there, and on another site its levels may differ.", "VASP then ran DD-RSH-CAM on two of the defect's structures and on the perfect cell, with the atoms held. Those are the states that were stable in r²SCAN or might become so, and the hybrid hasn't tested any other charge. The valence-band top is the perfect cell's highest level, moved by r²SCAN's step from its k-point to the true top, and the gap of 0.9 eV is DD-RSH-CAM's by our DFT code. DD-RSH-CAM's share of exact exchange falls from 100% at short range to 8% at long range, which is the inverse of the crystal's electronic permittivity, and is half way between at 0.4 Å.", "As the Fermi level rises through the gap, the defect's charge goes from 0 to −1. (0/−1) is shallow: no deeper state of its hole was found, and a hydrogen-like model with a calculated band mass of 0.23 free-electron masses binds it by roughly 0.016 eV. No positive state was found to be stable in the gap.", "Counting from the valence-band top, the study from r²SCAN+rVV10's energies, in HSE06's gap of 0.8 eV, has (0/−1) shallow, about 0.016 eV from the valence-band top by a hydrogen-like model.", "At a charge of −1, it has 2 Ge at 1.96 Å and 2 Cd at 2.27 Å, where As had 2 Ge at 2.43 Å and 2 Cd at 2.63 Å.", "In DD-RSH-CAM some of the charge is in a band at a charge of 0, so that state is left out.", "These further numbers aren't settled. A state at a charge of 0 isn't counted, since some of the charge is in a band. If it is counted, then by DD-RSH-CAM's own states, at 0 and −1, (0/−1) lies 0.03 eV above the valence-band top. The energy of so spread a hole depends on the cell. At its one k-point, the perfect crystal's highest filled level lies 0.25 eV below the valence-band top, and the hole gains up to 0.14 eV by exchange with itself.", "The remaining notes are on the crystal's structure and ground state.", "In r²SCAN+rVV10, a gap as narrow as this crystal's is often half the real one, or less."]}, "run_times": {"this_property": ["Our DFT code, r²SCAN DFPT permittivity and Born charges with their ground state (8 atoms, 200 k-points, further k-points of its own for the field's response): 14 min on 4 vCPUs (Intel Xeon 6975P-C).", "Our DFT code, RPA@r²SCAN dielectric matrix at one q-point with its ground state (8 atoms, 4 k-points, 808 empty bands, 150 eV screening cutoff): 18 s on 16 vCPUs (AMD EPYC).", "Our DFT code, DD-RSH-CAM single point (8 atoms, 75 k-points): 89 s on 16 vCPUs (AMD EPYC).", "Our DFT code, DD-RSH-CAM's screened stand-in single point with band energies (8 atoms, 75 k-points, bands at 2 k-points): 2.0 min on 16 vCPUs (AMD EPYC).", "Our DFT code, r²SCAN single point, 2 runs (8 atoms): 12 s (48 k-points) and 16 s (200 k-points) on 4 vCPUs (Intel Xeon 6975P-C).", "Our DFT code, r²SCAN single point with band energies, 3 runs (8 atoms): from 11 s (135 k-points, bands at 5 k-points) to 31 s (135 k-points, bands at 172 k-points) on 4 vCPUs, summing to 60 s.", "Our DFT code, HSE06 single point with band energies (8 atoms, 75 k-points, bands at 2 k-points): 69 s on 16 vCPUs (AMD EPYC).", "Our DFT code, r²SCAN DFPT permittivity and Born charges with their ground state (8 atoms, 50 k-points): 1.9 min on 16 vCPUs (AMD EPYC).", "Our DFT code, r²SCAN DFPT Γ-point phonons with their ground state (8 atoms, 50 k-points): 13 min on 16 vCPUs (AMD EPYC).", "pydefect, finite-size charge corrections, 9 runs: 2 to 3 s each on 4 vCPUs, summing to 20 s.", "Its runs, timed or not, include those on the perfect crystal, and the semilocal search for the defect's structures."]}}